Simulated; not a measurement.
{"property": "core-level binding energies and their shifts (XPS)", "surface": "bare β-Si₃N₄(0001)", "species": "CHF3 (trifluoromethane), adsorbed whole. 1 of its F is bonded to 1 Si of the surface.", "structure_from": "r²SCAN+rVV10 in our DFT code relaxed it, after a search with a learned potential. It's the lowest structure found in which the adsorbate stays whole, but the search also met a lower product of a reaction. In that functional it lies at -0.95 eV from the clean slab and the free adsorbate.", "series": ["Core levels after adsorption of the fluoromethanes on bare β-Si₃N₄(0001), changing the number of F", "Core levels after adsorption of compounds of C on bare β-Si₃N₄(0001), changing the ligands", "Core levels after adsorption of CHF3 on β-Si₃N₄(0001), changing how the surface is ended"], "slab": "The slab was cut from the bulk crystal, with five atomic planes. Its lowest layers are held at the bulk's places, and their cut bonds are capped with H. Its top was annealed with the learned potential PET-MAD-S 1.6, and r²SCAN+rVV10 then chose among several forms. Here its cell has 45 Si, 60 N, 19 H, C and 3 F in all, on 1.50 nm², which makes 0.67 of the added species per nm². This is the cleaved face, whose threefold Si and twofold N atoms have states in the gap. The crystal's own narrow channels run straight through the slab, to its held back. The clean face is metastable, as a rearranged form of a slab of 123 atoms lies about 1.5 eV lower in r²SCAN+rVV10.", "definition": "A binding energy is the energy that takes one electron out of that atom's core shell, with the other electrons relaxed and the nuclei held, as in the main line of an X-ray photoelectron spectrum (XPS). It counts from the clean face's vacuum level, with the substrate's own lines held where they are on the clean face, as spectra are aligned in practice. A measured spectrum counts from the sample's Fermi level, and so lies several eV lower, so it's the distances between the lines here, the substrate's included, that compare with one. A shift is this line less the other, so that a positive one is a higher binding energy. Its initial-state part is the change in the depth of the shell's Kohn–Sham level without a hole, and its final-state part is the rest, which is negative where the hole is better screened. Satellites, multiplets and vibrations are left out.", "method": "Plane-wave PAW DFT in VASP 6.6.1, in r²SCAN, HSE06 and PBEsol, all on that one structure, with a cutoff of 450 eV, real-space projectors, Gaussian smearing of 0.05 eV, the Γ point, and the Coulomb kernel cut off across the vacuum. The PAW files are Si_GW, N_GW, H, C and F. Each energy is the difference of two self-consistent total energies, with and without the hole (ΔSCF). The hole is spherical and has no spin, and the rest of the core is frozen. The runs have no spin. The electron leaves the slab. Our own classical correction turns the thin slab, with a hole in every cell, into a thick solid with one hole. It treats the hole as a charge in a layered dielectric (after Komsa and Pasquarello, Phys. Rev. Lett. 110, 095505, 2013), whose permittivity is the slab's own answer to a field in r²SCAN. With a hole the bands' fillings are held, with few or no empty bands, so VASP's warnings of too few bands and of their order are expected. The energy is minimised until a step gains under 3 meV, or for at most 16 steps (twice, if those still gain over 30), in PBEsol from the ground state's orbitals, and then in each other functional from the last one's. That aims at the state which grows out of the ground state, though where the hole pulls an empty level down, electrons can drift into it. Charges are Bader's, from critic2, and count the hole's own. They're only a rough guide to a shift, since a hole makes its atom's basin swell, and the border between two atoms of one element moves easily. So a species' gain of Bader electrons overstates what the hole draws from the slab, most of all where its atom is bonded to the surface. A bond here is a distance within about 0.4 Å of the sum of two covalent radii.", "scale": "The calculation gives only differences, so each functional is made to match one measured line of each element, which no shift depends on: F 1s at 694.31 eV in HF gas (as given by Beach, 1985); C 1s at 290.84 eV in CH4 gas (as given by Wang and Chong, 2025); Si 2p3/2 at 107.1 eV in SiH4 gas (our estimate from the 107.3 eV that Ozaki et al., 2016 give for Si 2p, which we take for the doublet's centre); N 1s at 405.52 eV in NH3 gas (as given by Jana and Herbert, 2023).", "known_errors": "Our lab check was on OH, water and small molecules on oxides, half of them on TiO₂. r²SCAN missed 14 measured shifts between two lines of one element in one sample by 0.30 eV on average, or 11% of their mean size (HSE06 by 0.31 eV and PBEsol by 0.29 eV), and by 1.1 at most, and had the right sign in 14 of the 14 of 0.2 eV or more. It missed 4 distances between lines of unlike elements by 0.34 eV on average, or 0.16% (HSE06 by 0.26 eV and PBEsol by 0.53 eV), and by 0.5 at most. That met our own marks. It had no case like this one, with such a species on this sort of substrate, so these values' errors may be larger. On the molecules by which we chose the PAW files, r²SCAN's shifts differed on average from those of all-electron PySCF, whose whole core relaxes, by 0.03 eV for F (3%; 8 molecules; 0.01 eV in the final-state part alone), 0.05 eV for C (1%; 10 molecules; 0.03 eV in the final-state part alone), 0.18 eV for Si (7%; 6 molecules; 0.11 eV in the final-state part alone) and 0.04 eV for N (1%; 8 molecules; 0.02 eV in the final-state part alone). In tests on a few insulators and semiconductors, a line moved by 0.03 eV on average and 0.16 at most with the holes twice as far apart, at the same coverage (21 holes, in PBEsol); by 0.03 eV on average and 0.10 at most with a thicker slab (9 holes, in PBEsol); by 0.01 eV on average and 0.08 at most with a finer k-mesh (15 holes, in PBEsol); by 0.03 eV on average and 0.13 at most with a cutoff of 600 eV and exact projectors (9 holes, in r²SCAN). Between our thin slabs of one compound, the distance of the substrate's own lines from each other varies by up to about 0.4 eV (0.7 in SrTiO₃). No shift of a surface species from a free molecule was checked against measurements, and such a one also has the error of the face's vacuum level. The lines are for this coverage, and include the field of the species in the other cells. In three PBEsol tests outside metals, a quarter of the coverage moved a line by 0.14 to 0.37 eV, or 14 to 27% of the species' change to the vacuum level. A line also depends on its structure: bonds 0.02 Å shorter moved one molecule's Hf 4f by 0.22 eV.", "substrate": {"about": "Its own lines are of a hole on one atom near the clean slab's middle, which is only 3 Å under its outermost atoms, moved by their initial-state shifts to the mean of that element's atoms there.", "binding_energy_eV": {"Si 2p3/2": {"r²SCAN": 106.81, "HSE06": 106.81, "PBEsol": 106.73}, "N 1s": {"r²SCAN": 402.64, "HSE06": 402.66, "PBEsol": 402.81}}, "standard_deviation_of_those_atoms'_levels_in_r²SCAN_eV": {"Si": 0.15, "N": 0.25}, "electronic_permittivity_in_the_slab's_middle_in_r²SCAN": 4.3, "change_of_the_vacuum_level_from_the_clean_face's_in_r²SCAN_eV": -0.41}, "lines": [{"line": "F 1s", "atom": "F1", "which_is": "F in CHF3, bonded to C, and to Si of the surface", "atoms_like_it_with_itself": 1, "bond_lengths_ang": {"C": [1.57], "surface Si": [1.8]}, "height_over_the_clean_face's_outermost_heavy_atom_ang": 1.2, "doubt": "Its energy was slow to settle, probably as electrons drifted into a level that the hole pulls down. So every functional's value may include some or all of that transfer, and a measured line may be split, or lie higher. ", "binding_energy_eV": {"r²SCAN": 693.99, "HSE06": 693.95, "PBEsol": 693.9}, "shifts": [{"from": "free CHF3's F bonded to C", "eV": {"r²SCAN": -0.57, "HSE06": -0.62, "PBEsol": -0.65}, "initial-state_part_in_r²SCAN_eV": 1.97, "final-state_part_in_r²SCAN_eV": -2.54}], "in_r²SCAN": {"bader_charge_without_and_with_the_hole_e": [-0.71, -0.03], "species'_gain_of_bader_electrons_with_the_hole": 0.19, "correction_for_the_hole's_images_already_included_eV": 2.06}}, {"line": "C 1s", "atom": "C2", "which_is": "C in CHF3, bonded to H and 3 F", "atoms_like_it_with_itself": 1, "bond_lengths_ang": {"H": [1.09], "F": [1.29, 1.29, 1.57]}, "height_over_the_clean_face's_outermost_heavy_atom_ang": 1.8, "binding_energy_eV": {"r²SCAN": null, "HSE06": null, "PBEsol": null}}, {"line": "F 1s", "atom": "F3", "which_is": "F in CHF3, bonded to C", "atoms_like_it_with_itself": 2, "bond_lengths_ang": {"C": [1.29]}, "height_over_the_clean_face's_outermost_heavy_atom_ang": 2.5, "doubt": "Its energy was slow to settle, probably as electrons drifted into a level that the hole pulls down. So every functional's value may include some or all of that transfer, and a measured line may be split, or lie higher. ", "binding_energy_eV": {"r²SCAN": 695.09, "HSE06": 695.15, "PBEsol": 694.98}, "shifts": [{"from": "free CHF3's F bonded to C", "eV": {"r²SCAN": 0.54, "HSE06": 0.59, "PBEsol": 0.43}, "initial-state_part_in_r²SCAN_eV": 2.03, "final-state_part_in_r²SCAN_eV": -1.49}], "in_r²SCAN": {"bader_charge_without_and_with_the_hole_e": [-0.66, 0.07], "species'_gain_of_bader_electrons_with_the_hole": 0.21, "correction_for_the_hole's_images_already_included_eV": 2.22}}, {"line": "Si 2p3/2", "atom": "Si4", "which_is": "surface Si bonded to 3 N, and to F of the species", "atoms_like_it_with_itself": 1, "bond_lengths_ang": {"N": [1.61, 1.72, 1.78], "species F": [1.8]}, "height_over_the_clean_face's_outermost_heavy_atom_ang": -0.3, "binding_energy_eV": {"r²SCAN": 107.53, "HSE06": 107.59, "PBEsol": 107.41}, "shifts": [{"from": "the substrate's own line", "eV": {"r²SCAN": 0.73, "HSE06": 0.78, "PBEsol": 0.69}, "initial-state_part_in_r²SCAN_eV": 0.58, "final-state_part_in_r²SCAN_eV": 0.15}], "in_r²SCAN": {"bader_charge_without_and_with_the_hole_e": [3.06, 3.0], "correction_for_the_hole's_images_already_included_eV": 1.84}}], "agreement_of_the_functionals": {"shifts_whose_sign_they_agree_on": 3, "shifts_whose_sign_they_disagree_on": 0, "their_mean_span": "0.11 eV, or 18% of the shifts' mean size"}, "clean_face's_top_atoms'_binding_energies_in_r²SCAN_eV": ["Si bonded to 3 N, 0.5 Å deep: 107.24", "Si bonded to 4 N, 1.6 Å deep: 106.64"], "structure": {"about": "In Å, with z along the outward normal. The atoms with lines are numbered, and the rest of the species and the slab's nearest atoms follow.", "cell_ang": [[13.158, 0.0, 0.0], [-6.579, 11.395, 0.0], [0.0, 0.0, 20.0]], "atoms": ["F1 0.00 0.00 0.00", "C2 -0.18 1.41 0.65", "F3 -1.25 1.26 1.37", "Si4 -0.50 -0.89 -1.48", "H -0.26 2.08 -0.20", "F 0.87 1.50 1.40", "N 0.22 -2.32 -1.39", "N -0.11 0.10 -2.84", "N -2.25 -0.93 -1.18", "N -2.27 1.89 -1.39", "N 1.90 1.52 -1.40", "N -0.07 2.87 -2.82", "Si 0.62 -3.14 -2.78", "Si -0.52 -0.74 -4.32", "Si -3.06 0.52 -1.64", "Si 0.96 1.48 -2.81", "Si -3.10 -2.35 -1.64", "Si -1.79 2.69 -2.80", "N 0.20 -2.31 -4.31", "N -2.25 -0.92 -4.30", "N -2.43 -3.28 -2.88", "N 0.18 5.26 -1.37"]}, "run_times": ["the ground state of a slab in VASP, in PBEsol and then r²SCAN and then HSE06, with its answer to a field (128 atoms): 1,498 s on 16 vCPUs (AMD EPYC).", "a core hole of a slab in VASP, in PBEsol and then r²SCAN and then HSE06, 4 runs (128 atoms): 605 to 1,065 s each on 16 vCPUs (AMD EPYC, Intel Xeon)."]}